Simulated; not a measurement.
{"formula": "Li2SO4", "space_group": "P2_1/c", "property": "band gap", "method": {"name": "HSE06, without phonons or spin–orbit coupling, but for the values that name the coupling", "program": "dft"}, "notes": ["Coordinates of k are in the reciprocal axes of the conventional cell."], "caution": "The crystal's structure or ground state is in some doubt; see the notes after the results.", "structure": {"cell": {"a": 8.441, "b": 4.949, "c": 8.208, "beta": 107.82}, "sites": [["Li", "4e", 0.1199, 0.0708, 0.2998], ["Li", "4e", 0.3713, 0.0762, 0.0621], ["S", "4e", 0.248, 0.5649, 0.1866], ["O", "4e", 0.1003, 0.0521, 0.7224], ["O", "4e", 0.2247, 0.6409, 0.6577], ["O", "4e", 0.2718, 0.0646, 0.5335], ["O", "4e", 0.3948, 0.5089, 0.3361]], "relaxed_in": "r²SCAN", "starting_structure": "a measured one from the Crystallography Open Database"}, "values": {"band_gap_eV": 8.14, "gap_type": "indirect, but nearly direct", "valence_top_at": "zone-boundary point k = (0.5, 0.5, 0)", "conduction_bottom_at": "Γ", "least_direct_gap_eV": 8.17, "least_direct_gap_at": "Γ", "band_gap_with_spin_orbit_eV": 8.14}, "ground_state": {"method": "r²SCAN", "program": "dft", "energy_above_hull_meV_per_atom": 0, "band_gap_eV": 6.93, "magnetic_order": "none"}, "notes_on_the_results": {"notes": ["Spin–orbit coupling doesn't change the gap in r²SCAN on this structure, and so is taken not to change HSE06's.", "The remaining notes are on the crystal's structure and ground state.", "Only estimates put some other structures of this formula higher, so one may still be lower. They rest partly on a stored DFT result in the DFT code's r²SCAN+rVV10, shifted by a fit to the scale of the DFT code's r²SCAN, and partly on a structure that a learned potential relaxed, and DFT didn't."], "on_the_method": {"known_error": "In our tests on 19 crystals other than halides to which it gave over 6 eV, HSE06 missed the measured gap, mostly an edge of absorption, by 0.65 eV on average, and was usually too narrow."}}, "run_times": {"this_property": ["HSE06 single point with band energies (28 atoms, 16 k-points, bands at 1 k-point): 23 s on 16 vCPUs (AMD EPYC).", "r²SCAN+SOC single point with band energies (28 atoms, 32 k-points, with a search for the band edges over many further k-points): 14 s on 16 vCPUs (AMD EPYC).", "Together these used 9.9 vCPU-minutes.", "Of these, the runs added for a study of the band edges with spin–orbit coupling (methods run: r²SCAN+SOC) used 3.7 vCPU-minutes.", "A calculation may also rest on runs that weren't added for it."]}}